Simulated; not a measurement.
{"step": "Al(CH3)3Cl* + Rh(PF3)2* → Rh(CH3)(PF3)2* + Al(CH3)2Cl*", "face": "Rh(100)", "about": "Part of a network of reactions for the thermal atomic layer deposition of Rh on itself. The slab was cut from the crystal at rev-vdW-DF2's lattice (a = 3.811 Å), and is 7.6 Å thick, with its lowest 60% of atoms held. In rev-vdW-DF2 its surface energy is 14% above that of the lowest face that was tried, (111). In rev-vdW-DF2's tests of this slab with Cl, CO and an adatom, a finer k-mesh than the energies' moved an energy of adsorption by up to 0.01 eV (0.6%), a wider cell (where the site was the same) by 0.007 eV (0.4%), and more held layers by 0.02 eV (1.1%), where the percentages are of those energies' mean size.", "method": "Plane-wave PAW DFT in our DFT code. rev-vdW-DF2 made the structures and vibrations, from starts that learned potentials proposed, and r²SCAN+rVV10, optB88-vdW and RPBE are single points on those structures. optB88-vdW is close kin to rev-vdW-DF2, so their agreement shows little, and RPBE has no dispersion, so it binds large fragments too weakly. A star marks what is adsorbed. Each fragment is alone in its cell on a clean face, where a film that grows is crowded and rough. Energies are electronic, with no zero-point energy unless they say so. The slab is Rh125, with its lowest 75 atoms held, in a cell of 1.82 nm² by 27.5 Å, with a dipole correction. Its k-mesh is 2×2 shifted for structures and 3×3 shifted for energies, which are extrapolated from a Gaussian smearing of 0.2 eV. Each energy had a search for lower electronic states. rev-vdW-DF2's also tested for a magnet, and the other methods have spin only where it found one. Wavenumbers are with the slab held still, so by the reduced mass the stretch of a bond to one of its atoms is too low, by up to about half where that atom is much the lighter. Reactants and products are each at their lowest found, and apart, from runs that aren't among those timed here. For a metal complex that any cycle doses, a whole silane, H2, O2, O3 and N2O, that is only among the forms in which it lands from the gas. Atoms count as bonded within 1.22 times the sum of their covalent radii plus 0.1 Å, and hollows of different stacking aren't told apart.", "search": "The learned potential PET-MAD began 36 scans and 80 guesses with the bonds half made, and refined the lowest. Another learned potential climbed from 32 copies of the lowest tops. DFT tried 1 of the lowest paths, and a lower one may exist. Moves between sites and conformers are taken to be faster than the step. One calculator jumped between all these structures, which is the likely cause of any warning on its trajectory's energy.", "known_errors": ["Against 15 barriers of small molecules on Ru, Rh, Ir and NiAl, derived from measurements (three are those of functionals that match molecular beams, one of them RPBE), the mean absolute error was 0.41 eV (46% of the mean size) in rev-vdW-DF2, 0.50 (55%) in r²SCAN+rVV10, 0.35 (39%) in optB88-vdW and 0.16 (18%) in RPBE. On average rev-vdW-DF2 put the 7 from the gas 0.56 eV (77%) too low, the 5 splittings on the surface 0.29 eV (31%) too low and the 3 recombinations 0.28 eV (22%) too high. In rev-vdW-DF2, 29 differences between them of over 0.2 eV (0.87 on average) were 58% off, and 86% had the right sign. So rev-vdW-DF2 missed our pass mark (0.2 eV and 25%, with differences under 50% off and 85% right in sign). RPBE met it. Trends between faces are barely tested. No measured case had a halogen, a precursor or a large ligand, or was on Mo or a silicide.", "In all 26 whole reactions that were checked against tabulated enthalpies (of metal halides, carbonyls and RuO₄), all four methods put the way from the gaseous precursor to the film too far uphill, by a mean 1.6 to 1.9 eV a molecule (47% to 57% of the mean size). Their spread doesn't show this error, and how it's shared among the steps is unknown.", "A random 162 steps were searched again on PET-MAD alone, about three times as hard and from another seed. In rev-vdW-DF2 its top was over 0.1 eV lower (about 14% of a typical barrier) in 24, and that much higher in 11. Only 10 of the lower ones were converged saddles that lead to the products, and those were at most 0.5 eV lower.", "As a test of the program alone, VASP made r²SCAN+rVV10 single points on the same structures for 1099 steps of smaller fragments without spin. Its barriers differed from our DFT code's by a mean 0.004 eV (0.6% of their mean size), and by at most 0.03."], "outcome": "On the lowest proposed path DFT couldn't converge this step's saddle, so the barrier is only an estimate, which may be too high or too low. The top is no stationary point: DFT relaxed it with its reacting coordinates held where PET-MAD's path was highest, and with springs on any other bond within the adsorbate that was about to part. Its distances from the slab were held too, as a first relaxation slid away from that point or was otherwise unsound. ", "reaction_energy_eV": {"rev-vdW-DF2": -1.33, "r²SCAN+rVV10": -1.44, "optB88-vdW": -1.18, "RPBE": -0.98, "range": "0.46 eV, 37% of their mean size (0.26 eV without RPBE)", "signs": "agree"}, "in_rev-vdW-DF2": {"apart": {"Al(CH3)3Cl*": "C to 1 Rh; Cl to 1 Rh", "Rh(PF3)2*": "Rh to 4 Rh; P to 2 Rh (×2)", "Al(CH3)2Cl*": "Al to 4 Rh; C to 1 Rh (×2); Cl to 1 Rh", "Rh(CH3)(PF3)2*": "Rh to 4 Rh; C to 1 Rh; P to 2 Rh"}, "at_the_top": {"bonds_to_the_slab_Å": {"Cl14–Rh(s)": [2.39, 2.58], "Rh15–Rh(s)": [2.54, 2.6, 2.61, 2.71], "P17–Rh(s)": [2.92], "P21–Rh(s)": [2.24, 2.35]}, "own_bonds_Å": {"Al1–C2": 2.14, "Al1–C6": 2.01, "Al1–C10": 1.96, "Al1–Cl14": 2.49, "Rh15–P17": 2.15, "F16–P17": 1.59, "P17–F18": 1.59, "P17–F19": 1.59, "F20–P21": 1.6, "P21–F22": 1.59, "Rh15–F23": 2.27, "P21–F23": 1.71}, "bader_charge_e": -0.44, "bader_charges_e": {"Al1": 2.24, "C2": -0.7, "C6": -0.7, "C10": -0.69, "Cl14": -0.58, "Rh15": 0.09, "F16": -0.81, "P17": 2.4, "F18": -0.79, "F19": -0.81, "F20": -0.8, "P21": 2.17, "F22": -0.8, "F23": -0.76}, "work_function_eV": {"clean": 5.37, "with_it": 5.4}, "d_band_centre_of_the_bonded_atoms_when_clean_eV": -1.69, "largest_move_of_a_slab_atom_Å": 0.18, "structure_Å": "Al1 0.00 0.00 3.06; C2 -2.07 -0.14 2.53; H3 -2.43 -0.28 3.57; H4 -2.45 -1.02 1.96; H5 -2.42 0.82 2.13; C6 0.94 1.70 2.57; H7 1.10 2.45 3.36; H8 1.95 1.42 2.18; H9 0.31 2.23 1.79; C10 0.24 -0.66 4.89; H11 -0.31 -0.02 5.61; H12 -0.15 -1.69 5.02; H13 1.30 -0.67 5.19; Cl14 1.58 -1.67 2.11; Rh15 -4.89 0.74 1.81; F16 -7.65 -0.62 3.03; P17 -6.07 -0.63 2.98; F18 -5.84 -0.47 4.54; F19 -5.85 -2.20 2.94; F20 -4.78 4.47 2.76; P21 -3.68 3.61 1.97; F22 -2.39 4.06 2.79; F23 -3.95 2.35 3.11; Rh(s) 1.73 -0.45 0.06; Rh(s) 1.73 -3.22 0.05; Rh(s) -6.36 -0.51 0.07; Rh(s) -6.36 2.20 0.05; Rh(s) -3.67 -0.53 -0.01; Rh(s) -3.63 2.31 0.15; Rh(s) -3.63 4.93 0.03"}}, "notes": ["Whatever has over nine atoms other than H is in a wider cell than the rest. Each energy is taken against its own cell's clean slab."], "doubts": ["Some of these results are doubtful; see the notes after them."], "notes_on_the_results": {"doubts": ["Rh(PF3)2* has a ligand that touches its Rh only by another atom than the usual P, which is 3.09 Å away.", "Rh(PF3)2* has a ligand that touches its Rh only by another atom than the usual P, which is 3.09 Å away.", "Rh(CH3)(PF3)2* is 0.18 eV higher in rev-vdW-DF2 in the lowest pose found with no bond past the usual limit."]}, "run_times": ["a search for a fragment's poses with the learned potential PET-MAD (139 atoms): 1,723 s on 16 vCPUs (AMD EPYC).", "a search for a step's saddles with the learned potential PET-MAD (148 atoms): 7,041 s on 16 vCPUs (AMD EPYC).", "rev-vdW-DF2 search for a saddle and its ends in our DFT code, with the learned potential PET-MAD choosing the steps (148 atoms): 4,617 s on 16 vCPUs (AMD EPYC).", "rev-vdW-DF2 relaxation of a slab in our DFT code (125 atoms): 209 s on 16 vCPUs (Intel Xeon).", "a run of our DFT code that needed more memory, 2 runs (125 to 148 atoms): 851 to 1,071 s each on 16 vCPUs (Intel Xeon).", "rev-vdW-DF2 single point on a slab in our DFT code, with a search for lower electronic states, 2 runs (125 to 148 atoms): 551 to 957 s each on 32 vCPUs (AMD EPYC, Intel Xeon).", "r²SCAN+rVV10 single point on a slab in our DFT code, with a search for lower electronic states, 2 runs (125 to 148 atoms): 551 to 600 s each on 16 vCPUs (AMD EPYC, Intel Xeon).", "optB88-vdW single point on a slab in our DFT code, with a search for lower electronic states, 2 runs (125 to 148 atoms): 224 to 655 s each on 16 vCPUs (AMD EPYC, Intel Xeon).", "RPBE single point on a slab in our DFT code, with a search for lower electronic states, 2 runs (125 to 148 atoms): 101 to 366 s each on 16 vCPUs (AMD EPYC, Intel Xeon).", "rev-vdW-DF2 single point on a slab in our DFT code, with a search for lower electronic states (125 atoms): 273 s on 16 vCPUs (Intel Xeon).", "searches for saddles and their ends with a learned potential, and not DFT (148 atoms): 63 s on one shared H100.", "rev-vdW-DF2 relaxation of a held top in our DFT code, with the learned potential PET-MAD choosing the steps (148 atoms): 491 s on 16 vCPUs (Intel Xeon).", "rev-vdW-DF2 force constants of an adsorbate by finite differences in our DFT code, 4 runs (148 atoms): 1,633 to 4,991 s each on 16 vCPUs (AMD EPYC, Intel Xeon)."]}